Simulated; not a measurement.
{"formula": "Ge8Se7S", "space_group": "P-1", "property": "dielectric response", "method": {"name": "r²SCAN perturbation theory for the field, and r²SCAN+rVV10 finite displacements for the vibrations, at 0 K", "program": "dft", "known_error": "In our tests against measurements, in r²SCAN, electronic permittivities of main-group and closed-shell compounds were typically 4% too high (65 crystals), and static ones under 20 were 4% off (85, mostly measured at room temperature)."}, "notes": ["In our tests on crystals that have gaps under 1.5 eV and no Pb or Bi, the electronic permittivity was up to 40% off.", "The indices and the reflectance, at normal incidence, hold well below the gap and above the vibrations, and the polarisability is by Clausius and Mossotti's relation. A single permittivity is a mean over directions, and the single index and the reflectance follow from the mean electronic permittivity. The principal indices are listed lowest first, and the birefringence is their spread.", "Tensors have x along a and y in the plane of a and b, and a Born tensor is that of the atom at its site's listed position, with a row for each direction of the field. An element's sites are numbered in the structure's order.", "The listed frequencies are harmonic, at Γ and transverse, with each degenerate set given once. Stability away from Γ wasn't calculated."], "caution": "Some of these results are doubtful; see the notes after them.", "structure": {"cell": {"a": 8.805, "b": 8.805, "c": 11.539, "alpha": 73.81, "beta": 73.65, "gamma": 62.17}, "sites": [["Ge", "2i", 0.088, 0.2162, 0.1227], ["Ge", "2i", 0.0898, 0.4721, 0.6256], ["Ge", "2i", 0.1533, 0.0244, 0.8768], ["Ge", "2i", 0.1587, 0.7781, 0.3762], ["Ge", "2i", 0.3332, 0.7267, 0.6297], ["Ge", "2i", 0.3495, 0.4641, 0.1214], ["Ge", "2i", 0.4004, 0.2845, 0.8785], ["Ge", "2i", 0.409, 0.0274, 0.3754], ["Se", "2i", 0.0305, 0.5211, 0.1459], ["Se", "2i", 0.1023, 0.0964, 0.3512], ["Se", "2i", 0.1471, 0.1537, 0.6481], ["Se", "2i", 0.2808, 0.7701, 0.1469], ["Se", "2i", 0.358, 0.3437, 0.3496], ["Se", "2i", 0.3936, 0.4076, 0.6505], ["Se", "2i", 0.4698, 0.9778, 0.8529], ["S", "2i", 0.2156, 0.7361, 0.8467]], "relaxed_in": "r²SCAN+rVV10", "starting_structure": "an ordered model of a disordered alloy, made by putting other elements into a structure from the Materials Project or the Crystallography Open Database and relaxing it with the learned potential PET-OMat"}, "values": {"static_permittivity": 18.9, "electronic_permittivity": 12.4, "ionic_permittivity": 6.54, "refractive_index": 3.52, "principal_refractive_indices": [3.463, 3.479, 3.614], "birefringence": 0.15, "reflectance_below_the_gap": 0.311, "electronic_polarisability_Å3_per_formula_unit": 70.6, "static_permittivity_tensor": [[20.7, 1.9, 0.1], [1.9, 18.7, -0.1], [0.1, -0.1, 17.4]], "electronic_permittivity_tensor": [[12.8, 0.4, 0], [0.4, 12.4, 0], [0, 0, 12.0]], "born_charges_e": [{"site": "Ge1", "mean": 2.65, "tensor": [[2.82, 0.27, 0.39], [0.29, 2.54, -0.78], [-0.04, -0.09, 2.61]]}, {"site": "Ge2", "mean": 2.59, "tensor": [[2.71, 0.29, -0.36], [0.27, 2.61, 0.66], [0.08, -0.07, 2.45]]}, {"site": "Ge3", "mean": 2.68, "tensor": [[2.88, 0.27, 0.42], [0.26, 2.5, -0.71], [0.03, 0.04, 2.65]]}, {"site": "Ge4", "mean": 2.57, "tensor": [[2.72, 0.19, -0.43], [0.2, 2.51, 0.73], [0.01, 0, 2.49]]}, {"site": "Ge5", "mean": 2.67, "tensor": [[2.91, 0.14, -0.4], [0.15, 2.75, 0.65], [0.05, -0.14, 2.34]]}, {"site": "Ge6", "mean": 2.5, "tensor": [[2.61, 0.34, 0.42], [0.35, 2.62, -0.57], [-0.04, 0.19, 2.27]]}, {"site": "Ge7", "mean": 2.55, "tensor": [[2.82, 0.21, 0.48], [0.2, 2.32, -0.77], [-0.03, 0.01, 2.51]]}, {"site": "Ge8", "mean": 2.6, "tensor": [[2.83, 0.2, -0.43], [0.2, 2.43, 0.66], [-0.02, 0, 2.54]]}, {"site": "Se1", "mean": -2.55, "tensor": [[-2.71, -0.25, 0.39], [-0.32, -2.46, -0.73], [0.36, -0.5, -2.47]]}, {"site": "Se2", "mean": -2.62, "tensor": [[-2.79, -0.17, -0.55], [-0.18, -2.54, 0.8], [-0.37, 0.6, -2.52]]}, {"site": "Se3", "mean": -2.63, "tensor": [[-2.73, -0.22, -0.39], [-0.21, -2.6, 0.84], [-0.34, 0.61, -2.56]]}, {"site": "Se4", "mean": -2.63, "tensor": [[-2.8, -0.24, 0.48], [-0.23, -2.61, -0.82], [0.31, -0.6, -2.49]]}, {"site": "Se5", "mean": -2.55, "tensor": [[-2.78, -0.19, -0.47], [-0.19, -2.46, 0.78], [-0.37, 0.59, -2.4]]}, {"site": "Se6", "mean": -2.55, "tensor": [[-2.71, -0.23, -0.56], [-0.22, -2.56, 0.86], [-0.39, 0.66, -2.37]]}, {"site": "Se7", "mean": -2.57, "tensor": [[-2.79, -0.29, 0.48], [-0.22, -2.43, -0.74], [0.37, -0.59, -2.5]]}, {"site": "S", "mean": -2.73, "tensor": [[-3.0, -0.34, 0.55], [-0.35, -2.63, -0.86], [0.4, -0.71, -2.56]]}], "infrared_active_frequencies_cm-1": [50, 52, 54, 55, 67, 69, 75, 76, 80, 83, 85, 89, 92, 101, 102, 103, 104, 106, 108, 111, 118, 167, 171, 173, 175, 177, 178, 179, 181, 182, 185, 189, 189, 193, 195, 201, 203, 205, 208, 211, 213, 215, 251, 254, 279], "permittivity_that_each_adds": [0.0, 0.0, 0.01, 0.0, 0.0, 0.0, 0.0, 0.01, 0.0, 0.23, 0.01, 0.1, 0.24, 0.0, 0.01, 0.0, 0.0, 0.01, 0.0, 0.03, 0.02, 2.54, 0.06, 0.01, 0.01, 0.03, 0.02, 0.25, 0.02, 0.09, 0.18, 0.55, 0.08, 0.09, 0.13, 0.05, 0.93, 0.02, 0.01, 0.02, 0.13, 0.14, 0.19, 0.07, 0.26], "other_optical_frequencies_cm-1": [35, 36, 51, 52, 55, 56, 59, 67, 69, 76, 78, 81, 84, 85, 89, 100, 102, 103, 104, 105, 105, 109, 111, 119, 168, 173, 175, 176, 178, 179, 180, 181, 184, 187, 191, 193, 194, 200, 204, 206, 208, 208, 211, 215, 229, 250, 256, 286], "highest_polar_longitudinal_frequency_cm-1": 291}, "ground_state": {"method": "r²SCAN+rVV10", "program": "dft", "energy_above_hull_meV_per_atom": 30, "magnetic_order": "none"}, "notes_on_the_results": {"notes": ["Light that passes straight through the layers has indices of 3.477 and 3.614, which differ by 0.136. The least direct gap is only 1.07 eV in r²SCAN, whose gaps are usually too narrow, so the electronic permittivity and the figures that follow from it may be too large. In our tests r²SCAN's ε∞ was 7% above measurement in GaAs, but 29% in Cu₂O, whose band edge has d states.", "For a field straight across the layers the static permittivity is 17.4. Of the 6.54 that the ions add to the mean permittivity, 2.54 comes from the vibration at 167 cm⁻¹ (kinetic energy 51% Ge and 49% Se), 0.93 from that at 203 cm⁻¹ (53% Ge and 47% Se) and 0.55 from that at 189 cm⁻¹ (50% Ge and 50% Se). The lowest vibration that adds 0.1 or more is at 83 cm⁻¹ (54% Se and 46% Ge), and adds 0.23. The polar vibrations' mean frequency, weighted by what each adds and taken over inverse squares, is 160 cm⁻¹.", "The lowest optical vibration's kinetic energy is 51% Ge and 46% Se, and the highest one's 72% S and 24% Ge.", "The structure's symmetry forbids piezoelectricity.", "The remaining notes are on the crystal's structure and ground state.", "At its size, the gap in r²SCAN+rVV10 is typically 20 to 40% too narrow, by our tests, and can be under half the real one."]}, "run_times": {"this_property": ["r²SCAN+rVV10 finite-difference Γ-point phonons with their ground state (32 atoms, 48 k-points): 52 min on 16 vCPUs (AMD EPYC).", "r²SCAN DFPT permittivity and Born charges with their ground state (32 atoms, 48 k-points, 100-point k-mesh for the density and further k-points of its own for the field's response): 9.8 min on 32 vCPUs (AMD EPYC).", "Together these used 19 vCPU-hours."]}}